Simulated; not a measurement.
{"formula": "MnSc3O7", "space_group": "P2_1", "property": "relaxed structure and formation energy", "method": {"name": "r²SCAN+U (U = 1.7 eV on Mn)", "program": "dft", "known_error": "On oxides and halides with a U in our tests, it missed measured formation enthalpies by 0.03 eV per atom and volumes by 1% on average. Its competing phases and elements may have used any of our builds. Put on one zero, their energies agreed within 0.13 meV per atom in nine of ten, but about one magnetic run in fifty ended in another state."}, "notes": ["A learned potential took the relaxation's first steps, and DFT finished it. No distortion of lower symmetry was looked for, except any that an order of spins or orbitals brings, so the crystal may be unstable against one.", "The hull is built from a list of measured and predicted phases of these elements, in the same method. Most of those were relaxed by a learned potential and then loosely by DFT, which in a few left the potential's cell as it was.", "The energies of the metals with a U, and of O₂, F₂ and Cl₂, each have a shift that is fitted to measured formation enthalpies.", "A label such as Sc1 counts that element's sites, in the structure's order.", "The formation energy is relative to Mn's fitted energy, hcp Sc (ferromagnetic in r²SCAN, unlike the real metal; the moments lower that metal by about 40 meV per Sc atom) and O₂'s fitted energy.", "Our list of phases has no other structure of this formula, so none was compared.", "Its gap is called direct or indirect in the zone of the magnetic cell, which is twice as large as the crystal's primitive cell and folds its bands.", "In our tests on oxides, the gap in r²SCAN with a U missed measured ones by 0.5 eV on average, and was about as often too wide as too narrow.", "r²SCAN+U can choose the wrong magnetic order, or give one to a crystal that really has none."], "caution": "Some of these results are doubtful; see the notes after them.", "structure": {"cell": {"a": 5.952, "b": 6.881, "c": 6.101, "beta": 110.21}, "sites": [["Mn", "2a", 0.0017, 0, 0.4949], ["Sc", "2a", 0.0029, 0.2623, 0.9621], ["Sc", "2a", 0.4576, 0.7422, 0.5143], ["Sc", "2a", 0.4694, 0.0131, 0.9521], ["O", "2a", 0.0751, 0.7507, 0.4231], ["O", "2a", 0.0813, 0.9719, 0.8251], ["O", "2a", 0.0973, 0.542, 0.8365], ["O", "2a", 0.3127, 0.4504, 0.5408], ["O", "2a", 0.3323, 0.0326, 0.5782], ["O", "2a", 0.3745, 0.2487, 0.1307], ["O", "2a", 0.3832, 0.7866, 0.1568]], "relaxed_in": "r²SCAN+U (U = 1.7 eV on Mn)", "before_relaxation": {"source": "a calculated one from the Alexandria database", "space_group": "C222_1", "cell": {"a": 7.065, "b": 9.929, "c": 6.943}, "sites": [["Mn", "4a", 0.0019, 0, 0], ["Sc", "4a", 0.4585, 0, 0], ["Sc", "8c", 0.2334, 0.2275, 0.7427], ["O", "4b", 0, 0.3694, 0.25], ["O", "4b", 0, 0.6364, 0.25], ["O", "4b", 0, 0.9214, 0.25], ["O", "8c", 0.1965, 0.1277, 0.4593], ["O", "8c", 0.2077, 0.1252, 0.0288]]}}, "values": {"formation_energy_eV_per_atom": -3.112, "energy_above_hull_meV_per_atom": 97, "band_gap_eV": 0.65, "gap_is_direct": false, "least_direct_gap_eV": 0.68, "density_g_per_cm3": 4.27, "volume_Å3_per_atom": 10.66, "magnetic_order": "antiferromagnetic", "kind_of_order_is_decided_in_this_method": true, "net_moment_μB_per_formula_unit": 0.0, "dimensions_of_bonding": 3, "is_polar": true, "nearest_neighbours_Å": {"Mn–O": 1.84, "Sc–O": 2.05}, "neighbours": {"Mn": "6 O at 1.84 to 1.92 Å [MnO₆ octahedron, angles 79 to 100°]", "Sc1": "7 O at 2.09 to 2.28 Å", "Sc2": "7 O at 2.05 to 2.21 Å", "Sc3": "7 O at 2.14 to 2.46 Å [1 more O at 2.94 Å]", "O1": "2 Mn at 1.86 and 1.90 Å (133° apart) and 2 Sc at 2.15 and 2.23 Å", "O2, O3 and O5": "1 Mn at 1.87 to 1.92 Å and 3 Sc at 2.11 to 2.46 Å", "O4": "1 Mn at 1.84 Å and 2 Sc at 2.09 and 2.21 Å", "O6": "4 Sc at 2.05 to 2.18 Å", "O7": "4 Sc at 2.09 to 2.27 Å"}, "shortest_distances_of_other_pairs_Å": {"Mn–Sc": 3.19, "Sc–Sc": 3.24, "Mn–Mn": 3.44}, "lowest_mixture_of_other_formulas": [{"formula": "Mn2Sc2O7", "space_group": "Fd-3m", "share_of_atoms": 0.5, "formation_energy_eV_per_atom": -2.83, "structure_is_from": "the Materials Project"}, {"formula": "Sc2O3", "space_group": "Ia-3", "share_of_atoms": 0.455, "formation_energy_eV_per_atom": -3.946, "structure_is_from": "the Materials Project"}, {"formula": "O2", "share_of_atoms": 0.045}], "energy_above_that_mixture_meV_per_atom": 97}, "notes_on_the_results": {"notes": ["The crystal's relaxation began in space group C222_1 with 22 atoms in the primitive cell, and didn't keep that symmetry.", "Through its 6 O, Mn shares edges with 5 Sc, and corners with 2 Mn (Mn–O–Mn 133°) and 5 Sc. Through its 7 O, Sc1 shares edges with 2 Mn and 7 Sc, and corners with 2 Mn and 1 Sc. Through its 7 O, Sc2 shares edges with 2 Mn and 5 Sc, and corners with 2 Mn and 3 Sc. Through its 7 O, Sc3 shares edges with 1 Mn and 8 Sc, and corners with 1 Mn and 2 Sc.", "Against the structure on which the magnetic orders were first compared, the lowest one's relaxation strains the crystal by up to 1.8% and shifts atoms by up to 0.26 Å.", "Occupations of the d shells' natural orbitals, out of 1 for each spin, with U = 1.7 eV on Mn: Mn, majority 0.99 × 2, 0.96, 0.51, 0.48 and minority 0.34, 0.32, 0.13, 0.12, 0.11."]}, "run_times": {"relaxation_and_ground_state": ["The learned potential PET-OMat, first guess at the structure, which DFT may not use (22 atoms): 14 s on 4 vCPUs (AMD EPYC).", "r²SCAN+U single point, 7 runs (22 atoms): from 17 s to 37 s (both of those: 48 k-points, spin-polarised) on 4 vCPUs (AMD EPYC), summing to 3.8 min.", "r²SCAN+U single point, 23 runs (spin-polarised): from 13 s (22 atoms, 180 k-points, light settings) to 1.8 min (44 atoms, 90 k-points) on 16 vCPUs, summing to 18 min.", "r²SCAN+U search for the lowest filling of the orbitals (22 atoms, 3×3×3 k-mesh, spin-polarised, light settings): 68 s on 4 vCPUs (AMD EPYC).", "r²SCAN+U relaxation, 5 runs (spin-polarised): from 39 s (22 atoms, 72 k-points, 10 steps) to 2.8 min (44 atoms, 48 k-points, 10 steps) on 16 vCPUs (AMD EPYC), summing to 7.9 min.", "r²SCAN+U single point with band energies, 2 runs (44 atoms, 90 k-points, spin-polarised): 47 s (bands at 14 k-points) and 2.1 min (bands at 121 k-points) on 16 vCPUs (AMD EPYC).", "Together these used 8.1 vCPU-hours."]}}